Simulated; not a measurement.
{"formula": "CsRbMnBr4", "space_group": "P2_1/m", "property": "magnetocrystalline anisotropy and orbital moments", "method": {"name": "r²SCAN with spin–orbit coupling, in the projected form, by second variation", "program": "dft", "known_error": "On insulators with first-row d³ or high-spin d⁵ ions in our tests, it missed the measured anisotropy by up to 0.35 meV per magnetic atom. On eight of those in the DFT code, second variation missed by up to 0.13 meV, which was half of that crystal's measured value, and gave the wrong sign for one with a tiny anisotropy. r²SCAN has no unique form for spins that can tilt. On 60 random magnets with small cells, in the DFT code but with older PAW data and coarser k-meshes, the spin–orbit part in its multicollinear form, which we trust less, differed from the projected form's by a median of 21%, and had the other sign for 6. In the projected form, second variation came within 10% of self-consistent runs for 56 of the 58 of those that had both."}, "notes": ["These values belong to the calculated collinear order, which may well not be the real one, and another order would have others.", "The anisotropy is for 0 K, and includes the dipolar energy. We haven't tested the orbital moments against measurements.", "An element's sites are numbered as they come in the structure.", "The remaining notes are on the crystal's structure and ground state.", "In our tests on five chlorides and bromides, the gap in r²SCAN with a U was up to 1.5 eV too narrow.", "r²SCAN+U+rVV10 can choose the wrong magnetic order, or give one to a crystal that really has none."], "caution": "Some of these results are doubtful; see the notes after them.", "values": {"anisotropy_constant_MJ_per_m3": 0.011, "anisotropy_energy_meV_per_magnetic_atom": 0.018, "easy_axis": "[1 0 0.77]", "hard_axis": "[2 0 −1]", "direction_is_clear_of_the_known_error": false, "orbital_moments_μB": {"spins along [1 0 0.77]": {"Mn": 0.015, "Br3": 0.002}, "spins along b": {"Mn": 0.014, "Br3": 0.002}}}, "structure": {"cell": {"a": 6.977, "b": 7.578, "c": 10.365, "beta": 111.75}, "sites": [["Cs", "2e", 0.1733, 0.25, 0.4056], ["Rb", "2e", 0.3083, 0.25, 0.9701], ["Mn", "2e", 0.6815, 0.25, 0.7824], ["Br", "2e", 0.8621, 0.25, 0.0428], ["Br", "2e", 0.9137, 0.25, 0.6505], ["Br", "4f", 0.5509, 0.4883, 0.2757]], "relaxed_in": "r²SCAN+U+rVV10 (U = 1.7 eV on Mn)", "starting_structure": "a calculated one from the Alexandria database"}, "ground_state": {"method": "r²SCAN+U+rVV10", "program": "dft", "energy_above_hull_meV_per_atom": 28, "magnetic_order": "antiferromagnetic"}, "notes_on_the_results": {"notes": ["In the calculated order, spins are opposed in all of the Mn–Mn pairs at 6.29 Å and in all at 6.64 Å. The real crystal's pattern can be another.", "Spin–orbit coupling is added to the collinear state by second variation. In r²SCAN the spin moments within atomic spheres are Mn ±4.32, Br1 ±0.04, Br2 ±0.04, Br3 ±0.04 μB. This calculation leaves out the U, so its moments and gap differ from the ground state's. Without spin–orbit coupling, and on a rough k-mesh, the gap is about 3.6 eV.", "The easiest direction comes out as [1 0 0.77]. Spins along b cost 0.0182 meV per magnetic atom more, and along [2 0 −1], the hardest, 0.0701. The barrier between the first two is K = 0.0115 MJ/m³. K is less than semilocal functionals usually miss by in an insulator, so which direction is easier isn't settled.", "In meV per magnetic atom, the energy along b less that along [1 0 0.77] is made of +0.0268 from spin–orbit coupling in second variation and −0.0086 from the dipolar fields between the atoms (without a sample's shape). Half the change in each element's spin–orbit energy is Cs +0.0028, Rb −0.0006, Mn +0.0227, Br +0.0017. That splits what two elements cause together equally between them, and would add up to the first part if second order were exact.", "Orbital moments are means over a site's atoms, projected on orthogonalised (Löwdin) atomic orbitals, in second variation, and positive where parallel to the atom's spin.", "The dipolar part is summed over the spin density of the run without spin–orbit coupling. It leaves out each atom's field on itself, taking an atom to be all the points that lie nearest to it. With touching spheres as the atoms, it would be −0.0084 meV per magnetic atom, in place of −0.0086.", "In its projected form, r²SCAN sees the spin density only along the direction that is being tested, so a tilt of the spins away from that direction has no exchange field.", "The finest k-mesh has 192 points, with a smearing of 0.05 eV. The directions are compared by their free energies at that smearing. The PAW data and the cutoff, of 528 eV, are the defaults of the DFT code."]}, "run_times": {"this_property": ["r²SCAN single point (14 atoms, 24 k-points, spin-polarised): 26 s on 4 vCPUs (Intel Xeon).", "NumPy and SciPy, dipolar sum over the spin density: 21 s on 4 vCPUs (Intel Xeon).", "r²SCAN single point with force-theorem magnetic anisotropy, continued from the converged state, 2 runs (14 atoms, 24 k-points, spin-polarised): 86 s and 3.6 min (192-point k-mesh for the non-self-consistent bands) on 4 vCPUs (Intel Xeon).", "Together these used 23 vCPU-minutes."]}}